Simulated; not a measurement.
{"formula": "BaCa2Pt", "space_group": "Cmcm", "property": "optical response and colour of a metal", "method": {"name": "r²SCAN", "program": "dft", "known_error": "In our tests on 21 metals, its reflectance near 633 nm missed the measured one by 4 percentage points in the median, but by 19 to 28 in copper, TiN and AuAl₂, and in an earlier test by 38 in VN."}, "notes": ["The spectrum is that of independent particles, without local fields or spin–orbit coupling. The free electrons' damping isn't calculated, but taken as 0.1 eV. The transitions between bands are smeared by 0.1 eV, and their lifetimes, which would smooth peaks and dips, are left out.", "A reflectance is a flat surface's at normal incidence, and the colour is that of its mirror reflection in daylight. They and ε are means over polarisations. The film is free-standing and has that mean ε, and the sunlight is AM1.5G. The sphere is far smaller than the wavelength, and a value for a range is a mean over photon energy.", "Local fields would change ε most for light polarised perpendicular to its layers.", "The lowest plasmon is taken as the first energy at which ε₁ rises through zero with an ε₂ under 2, or under 5 if that zero is sharp. The strongest peak of energy loss can lie far higher. Over 8 eV ε₁ often grazes zero, so the plasmon can be many eV wide, and another zero could have counted. Its energy hasn't been tested against measurement."], "structure": {"cell": {"a": 4.235, "b": 13.985, "c": 9.551}, "sites": [["Ba", "4c", 0, 0.0744, 0.25], ["Ca", "8f", 0, 0.3379, 0.0712], ["Pt", "4c", 0, 0.7453, 0.25]], "relaxed_in": "r²SCAN", "starting_structure": "a calculated one from the Alexandria database"}, "values": {"unscreened_plasma_energy_of_free_electrons_eV": 2.4, "least_unscreened_plasma_energy_over_polarisations_eV": 2.2, "polarisation_of_plasmon_and_onset": "along b", "lowest_plasmon_eV": 8.8, "interband_onset_eV": null, "reflectance_percent": {"450 nm": 39, "550 nm": 53, "633 nm": 57, "650 nm": 58}, "permittivity_at_633_nm": {"ε1": -6.0, "ε2": 9.6}, "interband_ε2": {"0.5 eV": 47, "0.75 eV": 37, "1 eV": 29, "1.25 eV": 23, "1.5 eV": 16, "2 eV": 9.0, "3 eV": 4.5, "5 eV": 3.6}, "plasmonic_quality_−ε1/ε2_at_633_nm": 0.63, "colour_CIELAB": {"L*": 78, "a*": -2, "b*": 14, "C*": 15}, "sunlight_absorbed_by_an_opaque_piece_percent": 44, "daylight_through_a_10_nm_film_percent": 48, "width_of_hyperbolic_range_eV": 0.0, "absorption_of_a_small_sphere_in_water_um2_per_um3": {"400 to 700 nm": 40, "700 to 1350 nm": 7.8}, "mean_interband_ε2_from_800_to_2500_nm": 29}, "ground_state": {"method": "r²SCAN", "program": "dft", "energy_above_hull_meV_per_atom": 50, "magnetic_order": "none"}, "notes_on_the_results": {"notes": ["The free electrons' plasma energy is 2.40 eV (2.4 along a, 2.6 along b and 2.2 along c). The plasmon is given for light polarised along b, where the crystal conducts best. That polarisation's ε₁ first rises through zero at 2.74 eV, but with an ε₂ of 4.8 that is too damped to count as a plasmon. With such a loss a zero counts only if its width is under a fifth of its energy, and this one's width is more than that energy. The lowest zero that is sharp, or has little loss, is the plasmon at 8.80 eV. By axis, the lowest plasmons are: 7.50 eV (a zero at 0.51 eV is too damped) along a, none under 8 eV (a zero at 2.74 eV is too damped) along b and none under 8 eV (a zero at 0.57 eV is too damped) along c.", "For light polarised along b, the ε₂ of the transitions between bands is already over 1 at 0.3 eV, the lowest energy that is looked at, so no onset is given. A clear window, in which it stays under 1 just above the plasmon, is looked for only where the plasmon lies under 5 eV.", "At 633 nm, by axis, ε is −3.2 + 9.2i along a, −4.6 + 7.1i along b and −10 + 12i along c. Depending on the polarisation, it reflects 50% along a, 55% along b and 67% along c, a contrast of 17 points.", "Between 0.5 and 5 eV, a small sphere of it in water absorbs with its most prominent peak at 2.89 eV, where its cross-section for each volume is 56 μm² per μm³ and ε is −2.6 + 3.1i for the polarisation that absorbs most. By 5 eV that cross-section has risen further, to 102. The sphere's plasmon needs ε₁ near −3.5 and a small ε₂.", "From 2.73 eV to 4.56 eV, ε₁ is negative for one polarisation and positive for another, and that is the widest of several such stretches. But to count as hyperbolic it has to be larger in size than ε₂ in both, and no such range is 0.05 eV wide. Within that stretch it comes nearest at 4.16 eV, where ε is 0.68 + 4.6i along a, −0.79 + 4.9i along b and −0.11 + 4.3i along c."]}, "run_times": {"this_property": ["r²SCAN single point with independent-particle optics (8 atoms, 240 k-points, 120-point k-mesh for the optics, 164 bands, k·p interpolation between the k-points): 2.0 min on 4 vCPUs (AMD EPYC)."]}}